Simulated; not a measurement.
{"formula": "Rb2K2RuO4", "space_group": "C2/m", "property": "band gap and magnetic moments under pressure", "method": {"name": "r²SCAN, from cells of slightly less and more volume with the shape and atoms relaxed, at 0 K", "program": "dft", "known_error": "In our tests of r²SCAN on nine mostly stiff crystals without moments, the gap's dE/d ln V was on average 1.0 eV from the measured one and its dE/dP 7 meV per GPa, though a soft crystal's error per GPa can be many times that, and those tests say nothing of a magnet's slopes."}, "notes": ["The remaining notes are on the crystal's structure and ground state.", "r²SCAN can choose the wrong magnetic order, or give one to a crystal that really has none."], "caution": "Some of these results are doubtful; see the notes after them.", "structure": {"cell": {"a": 9.158, "b": 6.342, "c": 6.399, "beta": 103.88}, "sites": [["Rb", "4i", 0.1897, 0, 0.5837], ["K", "4i", 0.3721, 0, 0.121], ["Ru", "2a", 0, 0, 0], ["O", "8j", 0.0977, 0.2107, 0.1933]], "relaxed_in": "r²SCAN", "starting_structure": "a calculated one, made by putting other elements into a structure from the Materials Project or the Crystallography Open Database and relaxing it with the learned potential PET-OMat"}, "values": {"gap_slope_with_pressure_meV_per_GPa": 9.6, "gap_slope_with_log_volume_eV": -0.3, "least_direct_gap_slope_with_log_volume_eV": -0.54, "log_moment_slope_with_log_volume": 0.09, "hydrostatic_bulk_modulus_GPa": 31.4}, "ground_state": {"method": "r²SCAN", "program": "dft", "energy_above_hull_meV_per_atom": 11, "band_gap_eV": 0.75, "magnetic_order": "antiferromagnetic", "kind_of_order_is_decided_in_this_method": false}, "notes_on_the_results": {"notes": ["With 2% less and more volume (steps of 0.02 in ln V), and the shape and atoms relaxed, in the same magnetic order, the pressure changes by +0.67 and −0.59 GPa, which is a bulk modulus of 31.4 GPa. Each 1% of volume changes a by 0.46%, b by 0.22% and c by 0.46%, and the angles too.", "The r²SCAN gap changes by +6 meV when squeezed and by −6 meV when stretched, so dE/d ln V is −0.30 eV and dE/dP is 9.6 meV per GPa.", "The least direct gap changes by +11 meV when squeezed and by −11 meV when stretched, so its dE/d ln V is −0.54 eV and its dE/dP is 17.1 meV per GPa.", "The integral of the spin density's size, which is 0.25 μB per atom, changes by −0.18% when squeezed and by +0.18% when stretched, so d ln m/d ln V is 0.09.", "A slope of under 1 eV in the volume is within the method's error, so even its sign is unsure.", "The remaining notes are on the crystal's structure and ground state.", "The magnetic order is undecided, since the lowest states are too close to rank with confidence.", "The gap depends on the order: in r²SCAN and on the same k-points, another state, with a net moment of 2.0 μB per formula unit, has a gap that is 0.13 eV narrower.", "Without a U, the gap in r²SCAN of a compound with moments on an open d shell can be several times too narrow.", "The ground state leaves out spin–orbit coupling, which is strong on Ru, and can change or remove the moments, and with them the order and any gap."]}, "run_times": {"this_property": ["r²SCAN relaxation in a fixed cell, 11 runs (18 atoms, 112 k-points, spin-polarised): from 30 s (3 steps) to 81 s (4 steps) on 16 vCPUs (Intel Xeon), summing to 9.8 min.", "r²SCAN single point with band energies, 3 runs (18 atoms, 112 k-points, spin-polarised): from 40 s (bands at 79 k-points) to 50 s (bands at 70 k-points) on 16 vCPUs (Intel Xeon), summing to 2.2 min.", "Together these used 3.2 vCPU-hours."]}}